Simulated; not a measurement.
{"formula": "KCdCoCl5", "space_group": "C2/c", "property": "magnetic ground state among collinear orders", "method": {"name": "r²SCAN+U+rVV10 (U = 2.3 eV on Co)", "program": "dft", "known_error": "On oxides and halides with a U in our tests, it told rightly whether a magnet has a net moment or is an antiferromagnet in 158 of 184, missed measured ordered moments by 0.3 μB on average, and gave an order to 10 of 11 that really have none. Its competing phases and elements may have used any of our builds. Put on one zero, their energies agreed within 0.13 meV per atom in nine of ten, but about one magnetic run in fifty ended in another state."}, "notes": ["The moments are spins alone, and a site's is that within a sphere whose radius is about 0.4 of its atom's shortest bond.", "A label such as Cl2 counts that element's sites, in the structure's order.", "In our tests on five chlorides and bromides, the gap in r²SCAN with a U was up to 1.5 eV too narrow."], "caution": "Some of these results are doubtful; see the notes after them.", "structure": {"cell": {"a": 8.594, "b": 11.592, "c": 9.158, "beta": 112.08}, "sites": [["K", "4e", 0, 0.3516, 0.25], ["Cd", "4a", 0, 0, 0], ["Co", "4e", 0, 0.6844, 0.25], ["Cl", "4e", 0, 0.0873, 0.25], ["Cl", "8f", 0.1236, 0.2061, 0.6183], ["Cl", "8f", 0.1805, 0.4286, 0.9456]], "relaxed_in": "r²SCAN+U+rVV10 (U = 2.3 eV on Co)", "starting_structure": "a calculated one from the Alexandria database"}, "values": {"magnetic_order": "antiferromagnetic", "kind_of_order_is_decided_in_this_method": true, "net_moment_μB_per_formula_unit": 0.0, "site_moments_μB": {"Co": [2.59, -2.59], "Cl2": [0.04, -0.04], "Cl3": [0.04, -0.04]}, "list_of_orders": [{"order": "the ground state's order (spins opposed in all of the Co–Co pairs at 5.19 Å and none at 6.26 Å)", "energy_meV_per_magnetic_atom": -0.7}, {"order": "spins opposed in half of the Co–Co pairs at 5.19 Å and half at 6.26 Å", "energy_meV_per_magnetic_atom": -0.6}, {"order": "spins opposed in none of the Co–Co pairs at 5.19 Å and all at 6.26 Å", "energy_meV_per_magnetic_atom": -0.6}, {"order": "spins opposed in none of the Co–Co pairs at 5.19 Å and half at 6.26 Å", "energy_meV_per_magnetic_atom": -0.5}, {"order": "parallel spins", "energy_meV_per_magnetic_atom": 0}]}, "ground_state": {"method": "r²SCAN+U+rVV10", "program": "dft", "energy_above_hull_meV_per_atom": 41}, "notes_on_the_results": {"notes": ["By their coarse meshes of k-points, the list's energies can be several meV off.", "The lowest orders that were compared lie within 1 meV per magnetic atom of each other, so in this method the crystal would order only below about 10 K, if at all, unless other pairs of spins couple more strongly.", "Spins are opposed in all of the Co–Co pairs at 5.19 Å and in none at 6.26 Å. The spins form alternating (100) layers, 4.0 Å apart.", "This is the lowest state found from 11 collinear starts. The list's distances and energies, per Co, are from rougher runs with fewer k-points, on the structure relaxed from parallel spins. With the full k-points, and relaxed only where that promised a gain, this state lies 0.7 meV per Co below parallel spins. Relaxing this order promised next to no gain, so its structure is the one to which the parallel start relaxed. The list leaves out further states, from −0.4 up.", "The electrons with a U may settle in several states, and this is the lowest that a search found in this cell."]}}